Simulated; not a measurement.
{"formula": "Na2Nb4O7(SeO3)4", "space_group": "P-1", "property": "band gap under pressure", "method": {"name": "r²SCAN, from cells of slightly less and more volume with the shape and atoms relaxed, at 0 K", "program": "dft", "known_error": "In our tests of r²SCAN on nine mostly stiff crystals without moments, the gap's dE/d ln V was on average 1.0 eV from the measured one and its dE/dP 7 meV per GPa, though a soft crystal's error per GPa can be many times that."}, "notes": ["The remaining notes are on the crystal's structure and ground state.", "The gap in r²SCAN is typically 20 to 30% too narrow, by our tests."], "caution": "Some of these results are doubtful; see the notes after them.", "values": {"gap_slope_with_pressure_meV_per_GPa": -4.3, "gap_slope_with_log_volume_eV": 0.24, "least_direct_gap_slope_with_log_volume_eV": 0.0, "hydrostatic_bulk_modulus_GPa": 55.5}, "structure": {"cell": {"a": 3.944, "b": 10.198, "c": 10.942, "alpha": 106.09, "beta": 90.04, "gamma": 97.76}, "sites": [["Na", "2i", 0.2726, 0.4367, 0.3612], ["Nb", "2i", 0.0688, 0.054, 0.1816], ["Nb", "2i", 0.1613, 0.3137, 0.7956], ["Se", "2i", 0.157, 0.6758, 0.9159], ["Se", "2i", 0.216, 0.7821, 0.5141], ["O", "1a", 0, 0, 0], ["O", "2i", 0.042, 0.1282, 0.7997], ["O", "2i", 0.0646, 0.1501, 0.3738], ["O", "2i", 0.1042, 0.262, 0.1714], ["O", "2i", 0.101, 0.276, 0.6095], ["O", "2i", 0.1442, 0.3781, 0.9882], ["O", "2i", 0.189, 0.5256, 0.8029], ["O", "2i", 0.259, 0.6336, 0.542], ["O", "2i", 0.3781, 0.6746, 0.206], ["O", "2i", 0.4683, 0.9276, 0.8072]], "relaxed_in": "r²SCAN", "starting_structure": "a calculated one from the Materials Project"}, "ground_state": {"method": "r²SCAN", "program": "dft", "energy_above_hull_meV_per_atom": 0, "band_gap_eV": 2.92, "magnetic_order": "none"}, "notes_on_the_results": {"notes": ["With 2% less and more volume (steps of 0.02 in ln V), and the shape and atoms relaxed, the pressure changes by +1.20 and −1.02 GPa, which is a bulk modulus of 55.5 GPa. Each 1% of volume changes a by 0.30%, b by 0.31% and c by 0.43%, and the angles too.", "The r²SCAN gap changes by −2 meV when squeezed and by +7 meV when stretched, so dE/d ln V is 0.24 eV and dE/dP is −4.3 meV per GPa. The two sides differ, so that slope is rough.", "The least direct gap changes by +2 meV when squeezed and by +2 meV when stretched, so its dE/d ln V is 0.00 eV and its dE/dP is 0.1 meV per GPa. The two sides differ, so that slope is rough.", "A slope of under 1 eV in the volume is within the method's error, so even its sign is unsure."]}, "run_times": {"this_property": ["r²SCAN relaxation in a fixed cell, 11 runs (29 atoms, 108 k-points): from 68 s (5 steps) to 4.5 min (9 steps) on 16 vCPUs (Intel Xeon), summing to 26 min.", "r²SCAN single point with band energies, 3 runs (29 atoms, bands at 48 k-points): from 30 s (20 k-points) to 50 s (24 k-points) on 16 vCPUs (Intel Xeon), summing to 1.9 min.", "Together these used 7.5 vCPU-hours."]}}